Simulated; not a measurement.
{"material": "Re(0001) on ZnO(10−10) (wurtzite structure)", "family": "metal films on oxides and halides", "design": {"metal": "Re(0001)", "substrate": "ZnO(10-10)"}, "interface": "Re(0001) on ZnO(10−10) (wurtzite structure)", "metal_structure": "hcp", "model": "A clean film on a clean face, at 0 K. It is strained to a common cell with at least six of its atoms to a layer, and never to a smaller one or a multiple of that, even where the two lattices match, so it usually meets the face at many different sites. The work of adhesion is the work to part them, or twice the metal's surface energy if that is less. The contact angle follows from it by the Young–Dupré equation.", "method": "r²SCAN+rVV10 with PAW at 450 eV, in the DFT code. The learned potential PET-MAD searched for the face's reconstruction and the film's placing, and DFT relaxed the lowest that it found, with the ceramic's lower half held and the film's outer layers rigid. There is no dipole correction. Each material's crystal and surface energy, and an insulator's band edges, were calculated once beforehand, and aren't among this design's timed runs.", "check_against_measurements": {"summary": "The work of adhesion was compared with published wetting, mostly read at second hand (Harding 1970, Ogino 1973, Li 1992, Gladkikh 2015, and others). Nearly all is of liquid drops, whose works were divided by 0.78, the median ratio of the liquids' measured tensions to the calculated surface energies. On 46 pairs, changes were 0.73 J/m² off, against 0.84 for predicting none, but changes of substrate alone were no better than predicting none, and Fe, Co and Ni on silica came out about 1 J/m² too low. So the least change is supported only for a change of metal. A single contact angle, fitted to all pairs, does better, at 0.60. Pairs that reacted in the laboratory were left out, though some are allowed here, such as Ti on MgO. The angle was not scored, and the height and the barrier are unchecked. Three pairs that were found later, on Y₂O₃ and BaTiO₃, were missed by 0.4 to 0.6 J/m², and leave those figures nearly as they are. Only 16 of the listed crystals were compared, so the rest are unchecked, as are films of Sb, Bi and compounds.", "properties": {"work of adhesion": {"bar": "missed, with an error in a change of 0.73 J/m² where at most 0.45 was allowed, and 73% of signs right where 80% were needed", "least_change_taken_as_resolved": "0.8 J/m²"}}, "failed": {"a work of adhesion's change between two substrates": "an error in a change of 0.68 J/m², against a bar of 0.45 and 0.60 for predicting no change"}}, "warnings": ["A barrier below about 1 eV may be no barrier at all, since r²SCAN's Fermi level stops near its own conduction edge, which lies up to 0.8 eV below HSE06's."], "caution": "Some of these results are doubtful; see the notes after them.", "work_of_adhesion_J_per_m2": 1.94, "work_to_part_J_per_m2": 1.94, "work_to_part_before_sides_relax_J_per_m2": 3.2, "work_to_part_by_PET_MAD_J_per_m2": 1.73, "given_back_as_sides_relax_J_per_m2": {"film": 0.18, "ceramic": 1.07}, "contact_angle_degrees": 113, "metal_surface_energy_J_per_m2": 3.21, "ceramic_surface_energy_mean_of_both_faces_J_per_m2": 1.3, "first_layer_above_highest_ceramic_atom_angstrom": 1.41, "first_layer_to_nearest_ceramic_atom": {"Re–Zn": {"least_angstrom": 2.54, "mean_angstrom": 2.79, "film_atoms": 15, "film_atoms_near_the_least": 11, "near_means_within_angstrom": 0.35}, "Re–O": {"least_angstrom": 2.11, "mean_angstrom": 2.72, "film_atoms": 15, "film_atoms_near_the_least": 7, "near_means_within_angstrom": 0.35}}, "in_the_top_angstrom_of_a_cell_of_the_bare_face": "2 O and 2 Zn", "area_angstrom2": 100.5, "film_principal_strains": [0.0198, 0.0017], "angle_as_laid_between_film_shortest_in_plane_bond_and_face_shortest_repeat_degrees": 21.9, "k_mesh": [3, 2, 1], "electron_barrier_with_HSE06_edges_eV": -0.04, "ceramic_HSE06_gap_on_its_mesh_eV": 2.56, "barrier_range_over_the_middle_atoms_eV": 0.6, "barrier_definition": "The bulk's HSE06 conduction edge, lined up on the electrostatic potential at the slab's middle atoms, less the slab's r²SCAN+rVV10 Fermi level. The range is the span of those atoms' line-ups. That span is between single sites of a thin, relaxed slab, and isn't the mean's error. In 173 test designs the innermost atoms alone moved the mean by at most about 0.25 eV.", "bulk_HSE06_and_r2SCAN_edges_seconds_on_16_CPUs": 14, "structure_relaxed_by_PET_MAD": {"cell_angstrom": [[6.45, 5.195, 0.0], [-6.45, 10.391, 0.0], [0.0, 0.0, 26.391]], "elements": ["Zn", "Zn", "Zn", "Zn", "Zn", "Zn", "O", "O", "O", "O", "O", "O", "Zn", "Zn", "Zn", "Zn", "Zn", "Zn", "O", "O", "O", "O", "O", "O", "Zn", "Zn", "Zn", "Zn", "Zn", "Zn", "O", "O", "O", "O", "O", "O", "Zn", "Zn", "Zn", "Zn", "Zn", "Zn", "O", "O", "O", "O", "O", "O", "Zn", "Zn", "Zn", "Zn", "Zn", "Zn", "O", "O", "O", "O", "O", "O", "Zn", "Zn", "Zn", "Zn", "Zn", "Zn", "O", "O", "O", "O", "O", "O", "Re", "Re", "Re", "Re", "Re", "Re", "Re", "Re", "Re", "Re", "Re", "Re", "Re", "Re", "Re", "Re", "Re", "Re", "Re", "Re", "Re", "Re", "Re", "Re", "Re", "Re", "Re", "Re", "Re", "Re", "Re", "Re", "Re", "Re", "Re", "Re", "Re", "Re", "Re", "Re", "Re", "Re", "Re", "Re", "Re", "Re", "Re", "Re", "Re", "Re", "Re", "Re", "Re", "Re", "Re", "Re", "Re", "Re", "Re", "Re"], "positions_angstrom": [[-0.003, 5.362, 5.77], [-0.003, 10.558, 5.77], [-3.228, 10.558, 5.77], [3.222, 5.362, 5.77], [-3.228, 5.362, 5.77], [-0.003, 0.166, 5.77], [0.0, 7.181, 5.5], [0.0, 12.377, 5.5], [-3.225, 12.377, 5.5], [3.226, 7.181, 5.5], [-3.225, 7.181, 5.5], [0.0, 1.986, 5.5], [-1.612, 7.779, 6.318], [-1.612, 12.974, 6.318], [1.614, 2.583, 6.318], [1.614, 7.779, 6.318], [1.614, 12.974, 6.318], [4.839, 7.779, 6.318], [-1.615, 9.746, 6.381], [4.835, 4.55, 6.381], [1.61, 4.55, 6.381], [1.61, 9.746, 6.381], [-4.84, 9.746, 6.381], [-1.615, 4.55, 6.381], [-1.613, 5.197, 8.28], [-1.613, 10.393, 8.28], [-4.838, 10.393, 8.28], [1.612, 5.197, 8.28], [1.612, 10.393, 8.28], [4.838, 5.197, 8.28], [-1.613, 7.169, 8.28], [-1.613, 12.364, 8.28], [1.612, 1.973, 8.28], [1.612, 7.169, 8.28], [1.612, 12.364, 8.28], [4.838, 7.169, 8.28], [0.003, 7.835, 9.131], [-0.0, 12.99, 9.12], [3.226, 2.592, 9.163], [3.223, 7.803, 9.186], [-3.23, 7.761, 9.178], [0.002, 2.575, 9.197], [0.008, 9.802, 9.265], [-0.015, 14.965, 9.227], [3.207, 4.576, 9.264], [3.233, 9.793, 9.274], [-3.226, 9.744, 9.165], [0.018, 4.57, 9.243], [-0.189, 5.306, 11.014], [0.088, 10.381, 11.162], [-3.169, 10.356, 10.994], [3.195, 5.142, 11.116], [3.267, 10.443, 11.16], [-0.136, 15.533, 11.093], [0.004, 7.216, 11.024], [0.011, 12.363, 10.984], [-3.162, 12.362, 11.032], [3.174, 7.104, 11.062], [-3.263, 7.236, 11.088], [-0.028, 1.929, 11.057], [-1.62, 7.847, 12.045], [-1.54, 12.838, 12.064], [1.658, 1.9, 12.101], [1.607, 7.674, 12.119], [-4.963, 7.865, 12.022], [-1.649, 2.441, 12.071], [-1.623, 9.821, 12.023], [4.748, 4.513, 12.146], [1.943, 4.628, 12.891], [1.705, 9.773, 12.172], [-4.843, 9.985, 11.999], [-1.541, 4.447, 12.006], [-0.409, 14.126, 14.304], [-0.716, 16.936, 14.375], [3.143, 7.544, 14.33], [2.531, 10.296, 14.217], [2.333, 13.061, 14.415], [1.755, 15.755, 14.184], [1.326, 18.748, 14.305], [5.175, 9.347, 14.17], [4.783, 11.96, 14.41], [4.422, 14.844, 14.171], [3.814, 17.505, 14.361], [-2.807, 15.172, 14.16], [7.386, 11.073, 14.253], [6.922, 13.78, 14.353], [0.048, 11.429, 14.315], [0.624, 12.86, 16.419], [0.219, 15.604, 16.438], [-2.375, 16.641, 16.391], [3.648, 9.075, 16.354], [3.202, 11.792, 16.49], [2.777, 14.642, 16.411], [2.302, 17.367, 16.426], [-0.249, 18.436, 16.419], [5.817, 10.746, 16.433], [5.336, 13.578, 16.412], [4.927, 16.307, 16.392], [-1.971, 13.904, 16.373], [1.938, 20.163, 16.423], [7.943, 12.518, 16.423], [1.073, 10.101, 16.412], [-0.375, 14.132, 18.666], [-0.805, 16.903, 18.666], [3.065, 7.551, 18.666], [2.635, 10.322, 18.666], [2.205, 13.092, 18.666], [1.775, 15.864, 18.666], [1.345, 18.634, 18.666], [5.215, 9.282, 18.666], [4.785, 12.053, 18.666], [4.355, 14.824, 18.666], [3.925, 17.595, 18.666], [-2.955, 15.171, 18.666], [7.365, 11.014, 18.666], [6.935, 13.785, 18.666], [0.055, 11.361, 18.666], [0.628, 12.862, 20.892], [0.198, 15.633, 20.892], [-2.382, 16.672, 20.892], [3.639, 9.052, 20.892], [3.208, 11.823, 20.892], [2.778, 14.594, 20.892], [2.348, 17.364, 20.892], [-0.232, 18.404, 20.892], [5.789, 10.784, 20.892], [5.359, 13.554, 20.892], [4.929, 16.325, 20.892], [-1.952, 13.901, 20.892], [1.918, 20.135, 20.892], [7.939, 12.515, 20.892], [1.058, 10.091, 20.892]]}, "structure_relaxed_by_DFT": {"cell_angstrom": [[6.45, 5.195, 0.0], [-6.45, 10.391, 0.0], [0.0, 0.0, 26.391]], "elements": ["Zn", "Zn", "Zn", "Zn", "Zn", "Zn", "O", "O", "O", "O", "O", "O", "Zn", "Zn", "Zn", "Zn", "Zn", "Zn", "O", "O", "O", "O", "O", "O", "Zn", "Zn", "Zn", "Zn", "Zn", "Zn", "O", "O", "O", "O", "O", "O", "Zn", "Zn", "Zn", "Zn", "Zn", "Zn", "O", "O", "O", "O", "O", "O", "Zn", "Zn", "Zn", "Zn", "Zn", "Zn", "O", "O", "O", "O", "O", "O", "Zn", "Zn", "Zn", "Zn", "Zn", "Zn", "O", "O", "O", "O", "O", "O", "Re", "Re", "Re", "Re", "Re", "Re", "Re", "Re", "Re", "Re", "Re", "Re", "Re", "Re", "Re", "Re", "Re", "Re", "Re", "Re", "Re", "Re", "Re", "Re", "Re", "Re", "Re", "Re", "Re", "Re", "Re", "Re", "Re", "Re", "Re", "Re", "Re", "Re", "Re", "Re", "Re", "Re", "Re", "Re", "Re", "Re", "Re", "Re", "Re", "Re", "Re", "Re", "Re", "Re", "Re", "Re", "Re", "Re", "Re", "Re"], "positions_angstrom": [[-0.003, 5.362, 5.77], [-0.003, 10.558, 5.77], [-3.228, 10.558, 5.77], [3.222, 5.362, 5.77], [-3.228, 5.362, 5.77], [-0.003, 0.166, 5.77], [0.0, 7.181, 5.5], [0.0, 12.377, 5.5], [-3.225, 12.377, 5.5], [3.226, 7.181, 5.5], [-3.225, 7.181, 5.5], [0.0, 1.986, 5.5], [-1.612, 7.779, 6.318], [-1.612, 12.974, 6.318], [1.614, 2.583, 6.318], [1.614, 7.779, 6.318], [1.614, 12.974, 6.318], [4.839, 7.779, 6.318], [-1.615, 9.746, 6.381], [4.835, 4.55, 6.381], [1.61, 4.55, 6.381], [1.61, 9.746, 6.381], [-4.84, 9.746, 6.381], [-1.615, 4.55, 6.381], [-1.613, 5.197, 8.28], [-1.613, 10.393, 8.28], [-4.838, 10.393, 8.28], [1.612, 5.197, 8.28], [1.612, 10.393, 8.28], [4.838, 5.197, 8.28], [-1.613, 7.169, 8.28], [-1.613, 12.364, 8.28], [1.612, 1.973, 8.28], [1.612, 7.169, 8.28], [1.612, 12.364, 8.28], [4.838, 7.169, 8.28], [0.004, 7.817, 9.154], [-0.001, 12.983, 9.132], [3.227, 2.581, 9.18], [3.223, 7.805, 9.187], [-3.23, 7.764, 9.18], [0.001, 2.58, 9.197], [0.006, 9.784, 9.23], [-0.012, 14.957, 9.2], [3.203, 4.563, 9.23], [3.235, 9.786, 9.238], [-3.225, 9.744, 9.16], [0.019, 4.574, 9.245], [-0.171, 5.29, 11.048], [0.086, 10.367, 11.137], [-3.178, 10.336, 11.016], [3.185, 5.156, 11.088], [3.269, 10.423, 11.143], [-0.136, 15.511, 11.088], [-0.014, 7.2, 11.028], [-0.007, 12.335, 10.967], [-3.174, 12.333, 11.026], [3.157, 7.099, 11.03], [-3.279, 7.208, 11.058], [-0.044, 1.905, 11.028], [-1.65, 7.827, 12.017], [-1.553, 12.872, 12.043], [1.627, 1.894, 12.069], [1.602, 7.681, 12.09], [-4.966, 7.809, 12.0], [-1.657, 2.44, 12.047], [-1.606, 9.796, 11.995], [4.72, 4.502, 12.06], [1.95, 4.593, 12.861], [1.703, 9.742, 12.104], [-4.854, 9.923, 11.988], [-1.558, 4.435, 11.985], [-0.356, 14.11, 14.33], [-0.724, 16.926, 14.35], [3.146, 7.545, 14.309], [2.551, 10.296, 14.204], [2.373, 13.078, 14.375], [1.766, 15.775, 14.176], [1.354, 18.701, 14.29], [5.19, 9.306, 14.194], [4.818, 11.941, 14.377], [4.457, 14.799, 14.146], [3.864, 17.475, 14.354], [-2.786, 15.131, 14.146], [7.397, 11.045, 14.225], [6.945, 13.758, 14.366], [0.07, 11.433, 14.293], [0.65, 12.851, 16.39], [0.259, 15.613, 16.396], [-2.365, 16.647, 16.358], [3.669, 9.052, 16.34], [3.232, 11.787, 16.421], [2.813, 14.618, 16.376], [2.347, 17.367, 16.402], [-0.22, 18.402, 16.38], [5.837, 10.724, 16.395], [5.366, 13.548, 16.388], [4.96, 16.295, 16.369], [-1.934, 13.896, 16.362], [1.965, 20.138, 16.353], [7.964, 12.5, 16.394], [1.1, 10.082, 16.382], [-0.351, 14.131, 18.652], [-0.781, 16.902, 18.652], [3.089, 7.55, 18.652], [2.659, 10.321, 18.652], [2.229, 13.092, 18.652], [1.799, 15.862, 18.652], [1.369, 18.633, 18.652], [5.239, 9.282, 18.652], [4.809, 12.052, 18.652], [4.379, 14.823, 18.652], [3.949, 17.594, 18.652], [-2.931, 15.17, 18.652], [7.389, 11.013, 18.652], [6.959, 13.784, 18.652], [0.079, 11.36, 18.652], [0.652, 12.861, 20.877], [0.222, 15.632, 20.877], [-2.358, 16.671, 20.877], [3.662, 9.051, 20.877], [3.232, 11.822, 20.877], [2.802, 14.592, 20.877], [2.372, 17.364, 20.877], [-0.208, 18.403, 20.877], [5.812, 10.782, 20.877], [5.382, 13.553, 20.877], [4.952, 16.324, 20.877], [-1.928, 13.9, 20.877], [1.942, 20.134, 20.877], [7.963, 12.514, 20.877], [1.082, 10.09, 20.877]]}, "notes_on_the_results": {"known_limit": "The size of a negative barrier is unsure. Such a value says only that this method finds no barrier, with r²SCAN+rVV10's Fermi level above even HSE06's bulk conduction edge. Electrons can then enter the ceramic and bend its bands over 1 to 3 nm, so the value depends on the depth at which it's read, which here is the middle of a thin slab. On TiO₂ and titanates, and less so on NaTaO₃ and WO₃, a negative value may come more from the line-up than from bending, as it depends on which atoms place the edge. Which atoms place the edge correctly wasn't established.", "warnings": ["The ceramic's top, from which the height is taken, is at its highest O, and 0.91 Å above the bare face's. Of the atoms in its outer 1 Å, 3 of 12 O have risen by 0.10 to 0.91 Å, 6 of 12 Zn have risen by 0.34 to 0.43 Å and 1 of 12 Zn has sunk by 0.12 Å. The rest have kept their heights within 0.1 Å."]}, "run_times": ["search of a film's placings with PET-MAD (132 atoms): 134 s on 16 vCPUs (AMD EPYC).", "r²SCAN+rVV10 relaxation of a slab, 5 runs (60 to 132 atoms): 57 to 1,086 s each on 16 vCPUs (AMD EPYC, Intel Xeon).", "r²SCAN+rVV10 levels of a slab (132 atoms): 86 s on 16 vCPUs (Intel Xeon)."]}